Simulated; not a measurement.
{"formula": "Tl3BiPu3Se8", "space_group": "R-3m", "property": "orbital make-up of the electronic states", "method": {"name": "r²SCAN+rVV10, with Löwdin's projections of the states", "program": "our DFT code", "known_error": "In our tests on 61 crystals, our DFT code and VASP agreed within 0.05 eV on a centre and 1 point on a share nine times in ten, but another choice of orbitals often changes a share by 10 to 60% of itself, and typically moves a centre by 0.1 eV, or by 0.3 for an early metal's d and 0.7 for a metal's p."}, "notes": ["Our DFT code projects the states on free atoms' orbitals, made orthogonal by Löwdin's method, and our own script averages over energy, so counts and shares are approximate.", "A shell's centre is the mean energy of the middle 80% of its filled states, over all its element's atoms, and its marks are the means around their 10% and 90% points. Its count includes its share of the bonds, so a formally empty shell has one too.", "In reality the 5f states of Pu are much changed by spin–orbit coupling and by correlation, which are left out, so their figures are only a rough guide.", "Densities of states are of both spins, and are converged to about 5%, except beside narrow peaks and in dips. Those at the Fermi level are averaged over about 0.1 eV, so beside a steep edge they take in its tail.", "The rest of the states lies in shells that aren't named, such as most elements' outer s, or in no orbital, as between the atoms. Most metals' empty p shells aren't projected on, so their neighbours' counts and shares take in part of that weight.", "The d shell of Pu is wide enough to take in part of the neighbours' states, so its weight in the filled states and at the Fermi level can be too high.", "These states are calculated without spin–orbit coupling, which would split Bi 6p, Se 4p and Tl 6p.", "The remaining notes are on the crystal's structure and ground state.", "A partly filled 5f shell has several states in r²SCAN, and a calculation can end in one that is up to 0.1 eV per atom above the lowest, with another gap and another ranking of the magnetic orders.", "r²SCAN+rVV10 can give a metal moments that are too large, or that the real one lacks, and can choose the wrong order."], "caution": "The crystal's structure or ground state is in some doubt; see the notes after the results.", "values": {"filled_shells": {"Tl 6s": {"electrons_per_atom": 1.9, "centre_eV": -4.73, "lower_mark_eV": -6.0, "upper_mark_eV": -1.3}, "Tl 6p": {"electrons_per_atom": 0.9, "centre_eV": null, "lower_mark_eV": null, "upper_mark_eV": -1.8}, "Bi 6s": {"electrons_per_atom": 2.0, "centre_eV": -10.29, "lower_mark_eV": -13.5, "upper_mark_eV": -3.1}, "Bi 6p": {"electrons_per_atom": 2.2, "centre_eV": null, "lower_mark_eV": null, "upper_mark_eV": -2.5}, "Pu 6d": {"electrons_per_atom": 2.2, "centre_eV": null, "lower_mark_eV": null, "upper_mark_eV": -1.5}, "Pu 5f": {"electrons_per_atom": 5.2, "centre_eV": -1.19, "lower_mark_eV": -2.3, "upper_mark_eV": -0.2}, "Se 4p": {"electrons_per_atom": 4.4, "centre_eV": -2.45, "lower_mark_eV": -4.2, "upper_mark_eV": -1.2}}, "states_at_the_fermi_level_per_eV_per_atom": 0.74, "mean_states_per_eV_per_atom_in_ranges_from_the_fermi_level": {"−1.5 to 0 eV": 0.88, "−0.3 to 0 eV": 0.45, "0 to 0.3 eV": 0.22, "0 to 1.5 eV": 0.31}, "shares_at_the_fermi_level_percent": {"Pu 5f": 92, "Se 4p": 4, "Pu 6d": 2, "the rest": 1}, "states_at_the_fermi_level_per_eV_per_atom_of_its_element": {"Tl 6s": 0.005, "Tl 6p": 0.015, "Bi 6s": 0.0, "Bi 6p": 0.008, "Pu 6d": 0.085, "Pu 5f": 3.42, "Se 4p": 0.056}}, "structure": {"cell": {"a": 8.418, "c": 22.76}, "sites": [["Tl", "9d", 0.5, 0, 0.5], ["Bi", "3a", 0, 0, 0], ["Pu", "9e", 0.5, 0, 0], ["Se", "6c", 0, 0, 0.2645], ["Se", "18h", 0.1617, 0.8383, 0.5966]], "relaxed_in": "r²SCAN+rVV10", "starting_structure": "a calculated one from the Alexandria database"}, "ground_state": {"method": "r²SCAN+rVV10", "program": "our DFT code", "energy_above_hull_meV_per_atom": 29, "magnetic_order": "antiferromagnetic", "kind_of_order_is_decided_in_this_method": false}, "notes_on_the_results": {"notes": ["Part of Tl 6p lies far down, among the s bands, which pull its lower mark down to −12.7 eV, and can pull its centre too, which comes out at −4.28 eV, so neither is given as a value.", "Part of Bi 6p lies far down, among the s bands, which pull its lower mark down to −9.5 eV, and can pull its centre too, which comes out at −3.97 eV, so neither is given as a value.", "Part of Pu 6d lies far down, among the s bands, which pull its lower mark down to −12.8 eV, and can pull its centre too, which comes out at −4.51 eV, so neither is given as a value.", "Energies are from the Fermi level, and states are counted down to −12 eV, or −17 for Tl 6s, Tl 6p, Bi 6s, Bi 6p, Pu 6d and Se 4p. A shell may have gaps between its marks, so its centre is a mean and needn't be a level. Weight in a distant band can pull a mark far out, and the centre too.", "Within 1.5 eV of the Fermi level the density of states, per eV and atom and averaged over about 0.1 eV, is highest (1.87) at −1.45 eV. It stays above half of that from −2.98 to −0.98 eV, which reaches beyond those 1.5 eV. Unaveraged, it is under 0.002, as in a gap or a very light band, from about +1.23 to +1.68 eV.", "The remaining notes are on the crystal's structure and ground state.", "The ground state's moments on plutonium are the spins alone, without the orbital moments that spin–orbit coupling brings. The real moments on plutonium, and their order, may be quite different, or they may vanish.", "The magnetic order is undecided, since the lowest states are too close to rank with confidence.", "The ground state's Fermi level lies about 0.1 eV above a gap of about 0.4 eV, with 4 electrons between them for every 30 atoms. r²SCAN puts the filled 5f levels of plutonium too high and the empty ones too low, which can close a gap."]}, "run_times": {"this_property": ["Our DFT code, r²SCAN+rVV10 single point with density of states (30 atoms, 5×5×5 k-mesh, 9×9×9 k-mesh for the density of states, spin-polarised): 21 min on 32 vCPUs (Intel Xeon)."]}}